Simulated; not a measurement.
{"formula": "Pd4Pt5Sn4", "space_group": "I4/m", "property": "orbital make-up of the electronic states", "method": {"name": "r²SCAN, with Löwdin's projections of the states", "program": "our DFT code", "known_error": "In our tests on 61 crystals, our DFT code and VASP agreed within 0.05 eV on a centre and 1 point on a share nine times in ten, but another choice of orbitals often changes a share by 10 to 60% of itself, and typically moves a centre by 0.1 eV, or by 0.3 for an early metal's d and 0.7 for a metal's p."}, "notes": ["Our DFT code projects the states on free atoms' orbitals, made orthogonal by Löwdin's method, and our own script averages over energy, so counts and shares are approximate.", "A shell's centre is the mean energy of the middle 80% of its filled states, over all its element's atoms, and its marks are the means around their 10% and 90% points. Its count includes its share of the bonds, so a formally empty shell has one too.", "Energies are from the Fermi level, and states are counted down to −12 eV, or −17 for Sn 5s and Sn 5p. A shell may have gaps between its marks, so its centre is a mean and needn't be a level. Weight in a distant band can pull a mark far out, and the centre too.", "Densities of states are of both spins, and are converged to about 5%, except beside narrow peaks and in dips. Those at the Fermi level are averaged over about 0.1 eV, so beside a steep edge they take in its tail.", "The rest of the states lies in shells that aren't named, such as most elements' outer s, or in no orbital, as between the atoms. Most metals' empty p shells aren't projected on, so their neighbours' counts and shares take in part of that weight.", "These states are calculated without spin–orbit coupling, which would split Pt 5d and Sn 5p."], "values": {"filled_shells": {"Pd 4d": {"electrons_per_atom": 9.4, "centre_eV": -2.92, "lower_mark_eV": -4.9, "upper_mark_eV": -1.2}, "Pt 5d": {"electrons_per_atom": 9.1, "centre_eV": -3.38, "lower_mark_eV": -5.6, "upper_mark_eV": -1.3}, "Sn 5s": {"electrons_per_atom": 1.4, "centre_eV": -8.33, "lower_mark_eV": -10.5, "upper_mark_eV": -2.0}, "Sn 5p": {"electrons_per_atom": 2.5, "centre_eV": -4.57, "lower_mark_eV": -7.4, "upper_mark_eV": -1.1}}, "states_at_the_fermi_level_per_eV_per_atom": 0.4, "mean_states_per_eV_per_atom_in_ranges_from_the_fermi_level": {"−1.5 to 0 eV": 0.68, "−0.3 to 0 eV": 0.43, "0 to 0.3 eV": 0.33, "0 to 1.5 eV": 0.32}, "shares_at_the_fermi_level_percent": {"Pt 5d": 31, "Sn 5p": 25, "Pd 4d": 24, "Sn 5s": 7, "the rest": 15}, "states_at_the_fermi_level_per_eV_per_atom_of_its_element": {"Pd 4d": 0.31, "Pt 5d": 0.32, "Sn 5s": 0.085, "Sn 5p": 0.32}}, "structure": {"cell": {"a": 10.384, "c": 4.052}, "sites": [["Pd", "8h", 0.0886, 0.3908, 0], ["Pt", "2a", 0, 0, 0], ["Pt", "8h", 0.3127, 0.5756, 0], ["Sn", "8h", 0.1196, 0.7593, 0]], "relaxed_in": "r²SCAN", "starting_structure": "a calculated one from the Alexandria database"}, "ground_state": {"method": "r²SCAN", "program": "our DFT code", "energy_above_hull_meV_per_atom": 88, "magnetic_order": "none"}, "notes_on_the_results": {"notes": ["Within 1.5 eV of the Fermi level the density of states, per eV and atom and averaged over about 0.1 eV, is highest (1.62) at the lower end of that range. Within 1.5 eV of the Fermi level it is lowest (0.27) at +1.25 eV."]}, "run_times": {"this_property": ["Our DFT code, r²SCAN single point with density of states (13 atoms, 10×10×10 k-mesh, 17×17×17 k-mesh for the density of states): 2.9 min on 16 vCPUs (Intel Xeon)."]}}